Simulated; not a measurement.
{"formula": "NaTl2PbBr5", "space_group": "Cmc2_1", "property": "orbital make-up of the electronic states", "method": {"name": "r²SCAN+rVV10, with Löwdin's projections of the states", "program": "our DFT code", "known_error": "In our tests on 61 crystals, our DFT code and VASP agreed within 0.05 eV on a centre and 1 point on a share nine times in ten, but another choice of orbitals often changes a share by 10 to 60% of itself, and typically moves a centre by 0.1 eV, or by 0.3 for an early metal's d and 0.7 for a metal's p."}, "notes": ["Our DFT code projects the states on free atoms' orbitals, made orthogonal by Löwdin's method, and our own script averages over energy, so counts and shares are approximate.", "A shell's centre is the mean energy of the middle 80% of its filled states, over all its element's atoms, and its marks are the means around their 10% and 90% points. Its count includes its share of the bonds, so a formally empty shell has one too.", "Energies are from the valence-band top, and states are counted down to −17 eV. A shell may have gaps between its marks, so its centre is a mean and needn't be a level. Weight in a distant band can pull a mark far out, and the centre too.", "The shares of the highest filled and the lowest empty state are means over any states that are degenerate with them. Those within 0.3 eV can differ, since a flatter band nearby can outweigh that state.", "The rest of the states lies in shells that aren't named, such as most elements' outer s, or in no orbital, as between the atoms. Most metals' empty p shells aren't projected on, so their neighbours' counts and shares take in part of that weight.", "These states are calculated without spin–orbit coupling, which would split Br 4p, Pb 6p and Tl 6p.", "The remaining notes are on the crystal's structure and ground state.", "Without spin–orbit coupling, the gap in r²SCAN+rVV10 of a halide of Tl or Pb is typically about 10% too narrow.", "With spin–orbit coupling a gap in r²SCAN+rVV10 is usually too narrow, so it needn't be nearer the real one than the gap without."], "caution": "The crystal's structure or ground state is in some doubt; see the notes after the results.", "values": {"filled_shells": {"Tl 6s": {"electrons_per_atom": 2.0, "centre_eV": -3.47, "lower_mark_eV": -4.6, "upper_mark_eV": -0.4}, "Tl 6p": {"electrons_per_atom": 0.8, "centre_eV": null, "lower_mark_eV": null, "upper_mark_eV": -1.0}, "Pb 6s": {"electrons_per_atom": 2.0, "centre_eV": -6.59, "lower_mark_eV": -7.7, "upper_mark_eV": -0.7}, "Pb 6p": {"electrons_per_atom": 1.4, "centre_eV": null, "lower_mark_eV": null, "upper_mark_eV": -1.9}, "Br 4p": {"electrons_per_atom": 5.4, "centre_eV": -1.63, "lower_mark_eV": -3.1, "upper_mark_eV": -0.6}}, "shares_within_0.3_eV_of_the_valence_band_top_percent": {"Br 4p": 71, "Tl 6s": 23, "Pb 6s": 3, "Tl 6p": 2, "the rest": 1}, "shares_within_0.3_eV_of_the_conduction_band_bottom_percent": {"Pb 6p": 55, "Tl 6p": 24, "Br 4p": 7, "Tl 6s": 1, "the rest": 12}, "shares_of_the_highest_filled_state_percent": {"Br 4p": 64, "Tl 6s": 32, "Tl 6p": 2, "Pb 6p": 1, "the rest": 1}, "shares_of_the_lowest_empty_state_percent": {"Pb 6p": 55, "Tl 6p": 26, "Br 4p": 4, "Tl 6s": 1, "the rest": 14}}, "structure": {"cell": {"a": 4.456, "b": 18.972, "c": 13.892}, "sites": [["Na", "4a", 0, 0.0316, 0], ["Tl", "4a", 0, 0.3701, 0.1553], ["Tl", "4a", 0, 0.402, 0.7741], ["Pb", "4a", 0, 0.2834, 0.4429], ["Br", "4a", 0, 0.01, 0.6888], ["Br", "4a", 0, 0.1219, 0.4549], ["Br", "4a", 0, 0.184, 0.0871], ["Br", "4a", 0, 0.2246, 0.7936], ["Br", "4a", 0, 0.4345, 0.3927]], "relaxed_in": "r²SCAN+rVV10", "starting_structure": "a calculated one from the Alexandria database"}, "ground_state": {"method": "r²SCAN+rVV10", "program": "our DFT code", "energy_above_hull_meV_per_atom": 40, "magnetic_order": "none"}, "notes_on_the_results": {"notes": ["Part of Tl 6p lies far down, among the s bands, which pull its lower mark down to −13.9 eV, and can pull its centre too, which comes out at −3.92 eV, so neither is given as a value.", "Part of Pb 6p lies far down, among the s bands, which pull its lower mark down to −13.6 eV, and can pull its centre too, which comes out at −3.72 eV, so neither is given as a value.", "The remaining notes are on the crystal's structure and ground state.", "The crystal's relaxation moved far from the starting structure."]}, "run_times": {"this_property": ["Our DFT code, r²SCAN+rVV10 single point with density of states (18 atoms, 108 k-points, 676-point k-mesh for the density of states): 2.9 min on 16 vCPUs (Intel Xeon)."]}}